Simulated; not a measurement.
{"formula": "SbAs3Se6", "space_group": "P2_1/m", "property": "point defect", "of": {"defect": "Ge on As's site", "site": ["As", "2e", 0.9143, 0.25, 0.1488]}, "method": {"name": "HSE06 supercell at one k-point, with the atoms held where r²SCAN+rVV10 left them after a search in PBEsol, and corrected for its size", "program": "VASP 6.6.1, with our DFT code for the band gap and the permittivities, and pydefect 0.10.1 for the correction", "known_error": "Twenty donors' levels were 0.13 eV from measured ones on average, but the eight deeper than 0.1 eV were 0.3 off and the worst 1.2."}, "notes": ["Charges from +1 to −1 were calculated, in a supercell of 60 atoms whose images lie 11.4 Å apart. There, at one mean-value k-point, away from Γ, VASP relaxed nine defect structures with PBEsol, and then, with r²SCAN+rVV10, the best at each charge that the defect held. A relaxation stops, often at its first step in the second functional, once it is predicted to gain under 4 meV more in the first or 8 meV in the second, and that gain is counted. One that runs out of steps may have up to 50 meV left. The size correction (after Kumagai and Oba) uses a static permittivity of 16 to 118 by axis. Of three sites it is on the one that is lowest at a charge of −1, by 0.03 and 0.25 eV in PBEsol. Its other charges were started only there, and on another site its levels may differ.", "Only the nearest neighbours are listed, so longer bonds may be left out.", "The remaining notes are on the crystal's structure and ground state.", "Without spin–orbit coupling, a narrow gap in r²SCAN+rVV10 of a compound of Sb, Te, Hg or Tl can be too wide as well as too narrow."], "caution": "Some of these results are doubtful; see the notes after them.", "structure": {"cell": {"a": 11.642, "b": 3.809, "c": 12.126, "beta": 107.32}, "sites": [["Sb", "2e", 0.1679, 0.25, 0.4781], ["As", "2e", 0.3645, 0.25, 0.947], ["As", "2e", 0.5882, 0.25, 0.6299], ["As", "2e", 0.9143, 0.25, 0.1488], ["Se", "2e", 0.14, 0.25, 0.9928], ["Se", "2e", 0.2532, 0.25, 0.2959], ["Se", "2e", 0.5602, 0.25, 0.8944], ["Se", "2e", 0.6041, 0.25, 0.437], ["Se", "2e", 0.7385, 0.25, 0.2149], ["Se", "2e", 0.984, 0.25, 0.6312]], "relaxed_in": "r²SCAN+rVV10", "starting_structure": "a calculated one from the Alexandria database"}, "values": {"host_band_gap_eV": 0.94, "stable_charges": null, "transition_levels": null}, "ground_state": {"method": "r²SCAN+rVV10", "program": "our DFT code", "energy_above_hull_meV_per_atom": 27, "magnetic_order": "none"}, "notes_on_the_results": {"notes": ["VASP then ran HSE06 on four of the defect's structures and on the perfect cell, with the atoms held. Those are the states that were stable in r²SCAN or might become so, and the hybrid hasn't tested any other charge. The valence-band top is the perfect cell's highest level, moved by r²SCAN's step from its k-point to the true top, and the gap of 0.9 eV is HSE06's by our DFT code. These values leave out spin–orbit coupling, which narrows the ground state's gap by 0.02 eV.", "A charge of +1 isn't counted, since its last carriers may belong to the host, and stay near the defect only in so small a cell. But it may be a real state of the defect.", "As the Fermi level rises through the gap, the defect's charge seems to go from +1 to −1. (+1/−1) isn't settled, and came out 0.06 eV above the valence-band top and 0.88 eV below the conduction-band bottom. It takes more than one electron at once, but there the charge 0 lies 0.02 eV higher, so near that a negative U isn't shown.", "Counting from the valence-band top, the study from r²SCAN+rVV10's energies, in the same gap, has (0/−1) at 0.04 eV.", "At a charge of −1, it has 3 Se at 2.56 to 2.65 Å, where As had 3 Se at 2.41 to 2.52 Å. At a charge of +1, it has 3 Se at 2.39 to 2.48 Å, where As had 3 Se at 2.41 to 2.52 Å, and lies 0.3 Å off the site."]}, "run_times": {"this_property": ["Our DFT code, r²SCAN single point (20 atoms, 18 k-points): 13 s on 4 vCPUs (AMD EPYC).", "Our DFT code, r²SCAN single point (20 atoms, 72 k-points): 13 s on 16 vCPUs (AMD EPYC).", "Our DFT code, r²SCAN single point with band energies, 3 runs (20 atoms, 48 k-points): from 11 s (bands at 24 k-points) to 31 s (bands at 92 k-points) on 16 vCPUs (AMD EPYC), summing to 55 s.", "Our DFT code, r²SCAN single point with band energies (20 atoms, 42 k-points, bands at 4 k-points): 30 s on 4 vCPUs (AMD EPYC).", "Our DFT code, HSE06 single point with band energies (20 atoms, 36 k-points, bands at 5 k-points): 81 min on 32 vCPUs (AMD EPYC).", "Our DFT code, r²SCAN DFPT Γ-point phonons, permittivity and Born charges with their ground state (20 atoms, 72 k-points, further k-points of its own for the field's response): 9.3 min on 16 vCPUs (AMD EPYC).", "Our DFT code, r²SCAN DFPT Γ-point phonons with their ground state (20 atoms, 320 k-points): 11 min on 16 vCPUs (AMD EPYC).", "pydefect, finite-size charge corrections, 13 runs: 2 to 3 s each on 4 vCPUs, summing to 31 s.", "Its runs, timed or not, include those on the perfect crystal, and the semilocal search for the defect's structures."]}}